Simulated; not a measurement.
{"fragment": "HCl", "formula": "HCl", "covered_by": "H*, 12 in the cell, or 12.8 a nm²", "face": "NiAl(110)", "about": "Part of a network of reactions for the thermal atomic layer deposition of NiAl on itself. The slab was cut from the crystal at rev-vdW-DF2's lattice (a = 2.881 Å), and is 6.2 Å thick, with its lowest 50% of atoms held and Al and Ni outermost. In rev-vdW-DF2 it had the lowest surface energy of 8 endings of 5 low-index faces that aren't polar, each in its smallest cell, at chemical potentials midway between those of the film's equilibria with its two neighbouring solids. In rev-vdW-DF2's tests of this slab with Cl, CO and an adatom, a finer k-mesh than the energies' moved an energy of adsorption by up to 0.02 eV (1.2%), a wider cell (where the site was the same) by 0.01 eV (1.1%), and more held layers by 0.04 eV (2.9%), where the percentages are of those energies' mean size.", "method": "Plane-wave PAW DFT in our DFT code. rev-vdW-DF2 made the structures and vibrations, from starts that learned potentials proposed, and r²SCAN+rVV10, optB88-vdW and RPBE are single points on those structures. optB88-vdW is close kin to rev-vdW-DF2, so their agreement shows little. RPBE has no dispersion, so it binds large fragments too weakly, to the slab and to each other. A star marks what is adsorbed. Energies are electronic, with no zero-point energy unless they say so. PET-MAD ran with D3 dispersion. The slab is Al32Ni32, with its lowest 32 atoms held, in a cell of 0.94 nm² by 22.5 Å, with a dipole correction. Its k-mesh is 2×2 shifted for structures and 3×3 for energies, which are extrapolated from a Gaussian smearing of 0.2 eV. Each energy had a search for lower electronic states. rev-vdW-DF2's also tested for a magnet, and the other methods have spin only where it found one. In a bond or a structure the slab's atoms are marked (s) and the layer's (l), and z is from the slab's highest atom under the layer alone. Atoms count as bonded within 1.22 times the sum of their covalent radii plus 0.1 Å, and hollows of different stacking aren't told apart. Wavenumbers are with the slab held still, so by the reduced mass the stretch of a bond to one of its atoms is too low, by up to about half where that atom is much the lighter. The layer is held still too, so the stretch of a heavy atom's bond to one of its light atoms can be several times too low. The layer's copies are spectators, and whatever the equation names is added to them. Every structure has that same count, which stay whole on the slab but are arranged anew, and its energy is taken against the layer alone, as its own search arranged it, which needn't be the lowest way. What is added can squeeze the spectators into the rest of a small cell, which can cost more than on a wide face at this coverage. Only a metal atom that is added, bare or in a complex, may bond to spectators, and not if one of its ligands is their like. Any other bond to one counts as another species, and so as another step. Whether such a layer would form, or last at a process's temperature, isn't tested here.", "the_layer_alone_in_rev-vdW-DF2": {"copies_by_their_bonds": {"H to 1 Al and 2 Ni": 6, "H to 1 Al and 1 Ni": 4, "H to 2 Al and 1 Ni": 2}}, "known_errors": ["Against 9 binding energies of H, O and small molecules on Ru, Rh and Ir, derived from measurements, the mean absolute error was 0.33 eV (29% of the mean size) in rev-vdW-DF2, 0.49 (43%) in r²SCAN+rVV10, 0.33 (29%) in optB88-vdW and 0.29 (25%) in RPBE. In rev-vdW-DF2, all of them were too strong. RPBE's error is mostly that of NH₃ and two alkanes, which it binds too weakly or not at all. In rev-vdW-DF2, 7 differences between them of over 0.2 eV (0.61 on average) were 25% off, and 100% had the right sign. So rev-vdW-DF2 missed our pass mark (0.2 eV and 25%, with differences under 50% off and 85% right in sign). Trends between faces are barely tested. No measured case had a halogen, a precursor or a large ligand, or was on Mo or a compound.", "That check is of clean faces. Among spectators only two values were checked, water's binding among O on Ru and CO's barrier to burning among O on Rh (with 0.44 of a layer, against the measured 0.5), and the mean absolute error was 0.18 eV (20% of the mean size) in rev-vdW-DF2, 0.33 (37%) in r²SCAN+rVV10, 0.18 (21%) in optB88-vdW and 0.27 (30%) in RPBE. These are too few for a pass.", "A lower arrangement may exist. A fragment that is no step's reactant has seldom had such a start.", "Of 161 random states and tops on covered faces, a search twice as long from another seed found one lower by over 0.1 eV for 29 (18%), by 1.12 eV at most, and only a higher one for 25. It found one for 1 of the 2 that had none.", "In 14 random cases with no spin in the narrower cells, VASP's r²SCAN+rVV10 gave the saddles' heights over their two ends within 0.008 eV of this program's on average (1.0% of their mean size), and 0.04 eV at worst."], "search": "The learned potential PET-MAD relaxed 72 starts, and then 48 changes to the lowest. Some were set aside, as it broke up (5 starts); a spectator rose out of contact with the slab (5 starts); it bonded to a spectator (2 starts). Another learned potential relaxed the lowest again. DFT relaxed 5 of the proposed structures.", "reaction": "HCl(g) → HCl*", "its_energy_eV": {"covered": {"rev-vdW-DF2": -0.23, "r²SCAN+rVV10": -0.25, "optB88-vdW": -0.26, "RPBE": 0.03, "range": "0.29 eV, 151% of their mean size (0.03 eV without RPBE)", "signs": "too near zero to tell"}, "clean": {"rev-vdW-DF2": -0.23, "r²SCAN+rVV10": -0.24, "optB88-vdW": -0.27, "RPBE": 0.0}}, "rise_from_the_clean_face_eV": {"rev-vdW-DF2": 0.01, "r²SCAN+rVV10": -0.02, "optB88-vdW": 0.01, "RPBE": 0.03, "range": "0.05 eV, of values near zero (0.03 eV without RPBE)", "signs": "too near zero to tell"}, "in_rev-vdW-DF2": {"bonded": "it lies clear of the slab", "bonded_on_the_clean_face": "no bond to the slab", "bonds_to_the_slab_Å": "none, and the nearest contact is 2.67 Å", "own_bonds_Å": {"Cl1–H2": 1.31}, "bader_charge_e": -0.06, "bader_charges_e": {"Cl1": -0.34, "H2": 0.28}, "work_function_eV": {"the_layer_alone": 4.63, "with_it": 5.0}, "wavenumbers_cm-1": "24 27 67 300 347 2549", "to_the_nearest_spectators_Å": ["H2–H(l) 1.86", "H2–H(l) 2.37", "Cl1–H(l) 3.27"], "structure_Å": "Cl1 0.00 0.00 3.33; H2 -0.65 0.50 2.31; H(l) -1.41 1.50 0.93; H(l) -1.77 -0.81 0.67; H(l) 1.10 2.02 1.01"}, "run_times": ["a search for a fragment's layers with the learned potential PET-MAD (86 atoms): 990 s on 16 vCPUs (AMD EPYC).", "anneals by molecular dynamics, and relaxations with a learned potential, and not DFT (76 atoms): 105 s on one shared H100.", "relaxations with a learned potential, and not DFT, 2 runs (76 to 78 atoms): 1 s each on one shared H100.", "rev-vdW-DF2 relaxation of a slab in our DFT code, 10 runs (76 to 78 atoms): 22 to 255 s each on 16 vCPUs (AMD EPYC, Intel Xeon).", "rev-vdW-DF2 single point on a slab in our DFT code, with a search for lower electronic states, 3 runs (76 to 78 atoms): 38 to 301 s each on 16 vCPUs (AMD EPYC, Intel Xeon).", "a search for a fragment's poses with the learned potential PET-MAD (66 atoms): 131 s on 16 vCPUs (AMD EPYC).", "a search for a fragment's poses among spectators with the learned potential PET-MAD (78 atoms): 231 s on 16 vCPUs (AMD EPYC).", "r²SCAN+rVV10 single point on a slab in our DFT code, with a search for lower electronic states, 2 runs (76 to 78 atoms): 59 to 108 s each on 16 vCPUs (AMD EPYC).", "optB88-vdW single point on a slab in our DFT code, with a search for lower electronic states, 2 runs (76 to 78 atoms): 21 to 65 s each on 16 vCPUs (AMD EPYC, Intel Xeon).", "RPBE single point on a slab in our DFT code, with a search for lower electronic states, 2 runs (76 to 78 atoms): 18 to 46 s each on 16 vCPUs (AMD EPYC, Intel Xeon).", "rev-vdW-DF2 force constants of an adsorbate by finite differences in our DFT code (78 atoms): 162 s on 16 vCPUs (Intel Xeon)."]}